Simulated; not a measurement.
{"formula": "Sc2Fe3Si", "space_group": "P6_3/mmc", "property": "magnetocrystalline anisotropy and orbital moments", "method": {"name": "r²SCAN with spin–orbit coupling, in the projected form, by second variation, summed by tetrahedra, without the spins' canting", "program": "dft", "known_error": "On 20 ferromagnetic metals in our tests, given their measured structures and orders, it had the measured easy direction for 16 and the anisotropy constant within a factor of two for 10, but another order can reverse its sign. r²SCAN has no unique form for spins that can tilt. On 60 random magnets with small cells, in the DFT code but with smearing, older PAW data and coarser k-meshes, the spin–orbit part in its multicollinear form, which we trust less, differed from the projected form's by a median of 21%, and had the other sign for 6."}, "notes": ["The anisotropy is for 0 K, and includes the dipolar energy. We haven't tested the orbital moments against measurements.", "The remaining notes are on the crystal's structure and ground state.", "r²SCAN can give a metal moments that are too large, or that the real one lacks, and can choose the wrong order."], "structure": {"cell": {"a": 4.994, "c": 8.052}, "sites": [["Sc", "4f", "1/3", "2/3", 0.0607], ["Fe", "6h", 0.8297, 0.6594, 0.25], ["Si", "2a", 0, 0, 0]], "relaxed_in": "r²SCAN", "starting_structure": "a calculated one from the Materials Project"}, "values": {"anisotropy_constant_MJ_per_m3": 0.47, "anisotropy_energy_meV_per_magnetic_atom": 0.084, "easy_axis": "c", "direction_is_clear_of_the_k_point_error": true, "orbital_moments_μB": {"spins along c": {"Sc": -0.003, "Fe": 0.048}, "spins along a": {"Sc": -0.001, "Fe": 0.042}}}, "ground_state": {"method": "r²SCAN", "program": "dft", "energy_above_hull_meV_per_atom": 0, "magnetic_order": "antiferromagnetic"}, "notes_on_the_results": {"notes": ["In the calculated order, spins are parallel out to 2.55 Å, and opposed in all of the Fe–Fe pairs at 4.29 Å and in none at 4.33 Å. The real crystal's pattern can be another.", "Spin–orbit coupling is added to the collinear state by second variation. In r²SCAN the spin moments within atomic spheres are Sc ±0.18, Fe ±2.37 μB.", "The easy axis is c. Spins at right angles to it, along a, cost 0.084 meV per magnetic atom more, so K = 0.47 MJ/m³, to within about 0.03 from the k-points and how they are summed.", "In meV per magnetic atom, the energy along a less that along c is made of +0.168 from spin–orbit coupling in second variation with smearing, +0.000 from removing the smearing and −0.084 from the dipolar fields between the atoms (without a sample's shape). Half the change in each element's spin–orbit energy is Sc +0.004, Fe +0.168, Si −0.005. That splits what two elements cause together equally between them, and would add up to the first part if second order were exact.", "Orbital moments are means over a site's atoms, projected on orthogonalised (Löwdin) atomic orbitals, in second variation, and positive where parallel to the atom's spin.", "The dipolar part is summed over the spin density of the run without spin–orbit coupling. It leaves out each atom's field on itself, taking an atom to be all the points that lie nearest to it. With touching spheres as the atoms, it would be −0.083 meV per magnetic atom, in place of −0.084.", "In its projected form, r²SCAN sees the spin density only along the direction that is being tested, so a tilt of the spins away from that direction has no exchange field. Symmetry lets the spins cant when they lie along some of these directions. The projected form leaves out the energy of that canting, which can exceed the whole anisotropy, and reverse its sign.", "The finest k-mesh has 2,560 points. The directions' energies are summed on it by tetrahedra, which have no smearing but converge more slowly with the k-mesh. The density, the spin and orbital moments and the elements' shares have a Gaussian smearing of 0.1 eV. The PAW data and the cutoff, of 561 eV, are the defaults of the DFT code."]}, "run_times": {"this_property": ["r²SCAN single point (12 atoms, 320 k-points, spin-polarised): 53 s on 4 vCPUs (Intel Xeon).", "NumPy and SciPy, dipolar sum over the spin density: 10 s on 4 vCPUs (Intel Xeon).", "r²SCAN single point with force-theorem magnetic anisotropy, continued from the converged state (12 atoms, 320 k-points, 2,560-point k-mesh for the non-self-consistent bands, spin-polarised): 8.9 min on 4 vCPUs (Intel Xeon).", "Together these used 40 vCPU-minutes."]}}